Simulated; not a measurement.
{"formula": "LaIn", "space_group": "Pm-3m", "property": "surface energy and work function", "of": {"face": "(1 0 0)", "termination": "half a plane of La, with In at 1.98 Å beneath it as cut"}, "method": {"name": "r²SCAN on a slab", "program": "dft"}, "notes": ["The cut leaves half of one plane on each side, and a face that ends in a whole plane can have very different values.", "The cut breaks 25.6 La–In (3.43 Å) and 12.8 La–La (3.96 Å) bonds per nm², for the two new faces together.", "The slab is bare and stoichiometric. A learned potential (PET-OMat) chose its cut and starting positions, from which r²SCAN relaxed it.", "The remaining notes are on the crystal's structure and ground state.", "A real form can lie above another if it is made at high pressure or temperature. DFT can also misrank two forms, as r²SCAN puts rutile above anatase, and hcp Co above bcc."], "caution": "Some of these results are doubtful; see the notes after them.", "structure": {"cell": {"a": 3.956}, "sites": [["La", "1a", 0, 0, 0], ["In", "1b", 0.5, 0.5, 0.5]], "relaxed_in": "r²SCAN", "starting_structure": "a calculated one from the Materials Project", "slab": {"atoms": 16, "thickness_A": 15.8, "surface_cell": {"a": 3.96, "b": 7.91, "gamma": 90.0}}}, "values": {"surface_energy_J_per_m2": null, "work_function_eV": null}, "ground_state": {"method": "r²SCAN", "program": "dft", "energy_above_hull_meV_per_atom": 19, "magnetic_order": "none"}, "notes_on_the_results": {"notes": ["More than 3.5 Å below the face, neighbouring atoms move 0.6 Å against each other as the slab relaxes, so it may no longer be a piece of this crystal. So its figures are unreliable, and none is given as a value.", "The remaining notes are on the crystal's structure and ground state.", "The crystal lies 19 meV per atom above another structure of this formula, one from our own calculations in space group I4/mmm."], "on_the_method": {"known_error": "None applies, since it gives no value."}}, "run_times": {"this_property": ["The learned potential PET-OMat, first guess at the structure, which DFT may not use (2 atoms): 8 s on 4 vCPUs (AMD EPYC).", "The learned potential PET-OMat, screening and relaxations of candidate slabs, 3 runs (at most 112 atoms): from 22 s (1 face) to 1.8 min (8 faces) on 16 vCPUs (AMD EPYC), summing to 2.6 min.", "r²SCAN relaxation in a fixed cell, 5 runs (cell with vacuum): from 13 s (12 atoms, 70 k-points, 3 steps) to 41 s (28 atoms, 28 k-points, 4 steps) on 16 vCPUs (AMD EPYC), summing to 2.0 min.", "r²SCAN single point, 3 runs (cell with vacuum): from 19 s (12 atoms, 140 k-points) to 49 s (28 atoms, 60 k-points) on 16 vCPUs (AMD EPYC), summing to 93 s.", "r²SCAN single point, 7 runs: from 12 s (2 atoms, 3,332 k-points) to 81 s (4 atoms, 1,740 k-points) on 4 vCPUs (AMD EPYC), summing to 4.0 min.", "Together these used 1.9 vCPU-hours.", "These runs were for 5 cuts of its faces together."]}}